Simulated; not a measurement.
{"formula": "Hf2PdAl8", "space_group": "P4/mmm", "property": "optical response and colour of a metal", "method": {"name": "r²SCAN", "program": "dft", "known_error": "In our tests on 21 metals, its reflectance near 633 nm missed the measured one by 4 percentage points in the median, but by 19 to 28 in copper, TiN and AuAl₂, and in an earlier test by 38 in VN."}, "notes": ["The spectrum is that of independent particles, without local fields or spin–orbit coupling. The free electrons' damping isn't calculated, but taken as 0.1 eV. The transitions between bands are smeared by 0.1 eV, and their lifetimes, which would smooth peaks and dips, are left out.", "A reflectance is a flat surface's at normal incidence, and the colour is that of its mirror reflection in daylight. They and ε are means over polarisations. The film is free-standing and has that mean ε, and the sunlight is AM1.5G. The sphere is far smaller than the wavelength, and a value for a range is a mean over photon energy. The dip is the lowest clear local minimum from 390 to 750 nm, and its place is only rough.", "The lowest plasmon is taken as the first energy at which ε₁ rises through zero with an ε₂ under 2, or under 5 if that zero is sharp. The strongest peak of energy loss can lie far higher. Over 8 eV ε₁ often grazes zero, so the plasmon can be many eV wide, and another zero could have counted. Its energy hasn't been tested against measurement."], "structure": {"cell": {"a": 4.139, "c": 10.842}, "sites": [["Hf", "2g", 0, 0, 0.3183], ["Pd", "1a", 0, 0, 0], ["Al", "2e", 0, 0.5, 0.5], ["Al", "2h", 0.5, 0.5, 0.311], ["Al", "4i", 0, 0.5, 0.132]], "relaxed_in": "r²SCAN", "starting_structure": "a calculated one from the Alexandria database"}, "values": {"unscreened_plasma_energy_of_free_electrons_eV": 4.64, "least_unscreened_plasma_energy_over_polarisations_eV": 3.22, "polarisation_of_plasmon_and_onset": "across c", "lowest_plasmon_eV": 16.54, "interband_onset_eV": null, "reflectance_percent": {"450 nm": 54, "550 nm": 51, "633 nm": 51, "650 nm": 52}, "permittivity_at_633_nm": {"ε1": -0.56, "ε2": 18}, "dip_in_reflectance": {"wavelength_nm": 560, "reflectance_percent": 51}, "interband_ε2": {"0.5 eV": 97, "0.75 eV": 48, "1 eV": 36, "1.25 eV": 31, "1.5 eV": 23, "2 eV": 18, "3 eV": 19, "5 eV": 11}, "plasmonic_quality_−ε1/ε2_at_633_nm": 0.03, "colour_CIELAB": {"L*": 77, "a*": 1, "b*": -2, "C*": 2}, "sunlight_absorbed_by_an_opaque_piece_percent": 38, "daylight_through_a_10_nm_film_percent": 24, "width_of_hyperbolic_range_eV": 0.0, "absorption_of_a_small_sphere_in_water_um2_per_um3": {"400 to 700 nm": 13, "700 to 1350 nm": 5.1}, "mean_interband_ε2_from_800_to_2500_nm": 42}, "ground_state": {"method": "r²SCAN", "program": "dft", "energy_above_hull_meV_per_atom": 44, "magnetic_order": "none"}, "notes_on_the_results": {"notes": ["The free electrons' plasma energy is 4.64 eV (5.2 across c and 3.2 along c). The plasmon is given for light polarised across c, where the crystal conducts best. That polarisation's ε₁ first rises through zero at 1.91 eV, but with an ε₂ of 14 that is too damped to count as a plasmon. The lowest zero that is sharp, or has little loss, is the plasmon at 16.54 eV.", "For light polarised across c, the ε₂ of the transitions between bands is already over 1 at 0.3 eV, the lowest energy that is looked at, so no onset is given. A clear window, in which it stays under 1 just above the plasmon, is looked for only where the plasmon lies under 5 eV.", "At 633 nm, by axis, ε is 1.1 + 15i across c and −3.8 + 24i along c. Depending on the polarisation, it reflects 47% across c and 60% along c, a contrast of 12 points by the unrounded values.", "The absorption of a small sphere of it in water has no strong, clear peak between 0.5 and 5 eV, but rises to 50 μm² per μm³ by 5 eV. The sphere's plasmon needs ε₁ near −3.5 and a small ε₂.", "From 0.70 eV to 1.25 eV, ε₁ is negative for one polarisation and positive for another, and that is the widest of several such stretches. But to count as hyperbolic it has to be larger in size than ε₂ in both, and no such range is 0.05 eV wide. Within that stretch it comes nearest at 0.92 eV, where ε is −42 + 38i across c and 16 + 45i along c."]}, "run_times": {"this_property": ["r²SCAN single point with independent-particle optics (11 atoms, 324 k-points, 162-point k-mesh for the optics, 120 bands, k·p interpolation between the k-points): 85 s on 4 vCPUs (AMD EPYC)."]}}